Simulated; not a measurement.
{"formula": "C4H16Fe3N4Se4", "space_group": "C2/c", "property": "Bader charges", "method": {"name": "r²SCAN+rVV10, with Bader's analysis of the density", "program": "our DFT code", "known_error": "In our tests on over 100 crystals, our DFT code's and VASP's mean charges of an element differed by 0.01 e in the median, and by about 0.3 e at most, in perchlorates, where our DFT code's match a calculation with all the electrons."}, "notes": ["Sites are numbered by element in the order of the structure's list, and are given only where an element's atoms differ by 0.05 e or more.", "A Bader charge is not an oxidation state: in a salt it's usually smaller, and in an alloy it also counts how the atoms share the space.", "Our own script averages the atoms' charges, and gives any maximum of the density on a bond between two like atoms of a non-metal or metalloid to those atoms.", "The remaining notes are on the crystal's structure and ground state.", "Without a U, the gap in r²SCAN+rVV10 of a compound with moments on an open d shell can be several times too narrow.", "r²SCAN+rVV10 can choose the wrong magnetic order, or give one to a crystal that really has none."], "values": {"mean_charges_e": {"N": -1.16, "H": 0.22, "Fe": 1.08, "C": 0.33, "Se": -0.84}, "charges_of_unlike_sites_e": {"H1": 0.03, "H2": 0.05, "H3": 0.41, "H4": 0.02, "H5": 0.39, "H6": 0.4, "H7": 0.41, "H8": 0.03, "Fe1": 1.29, "Fe2": 0.98}, "mean_basin_volumes_Å3": {"N": 12.4, "H": 4.9, "Fe": 12.2, "C": 7.6, "Se": 34.0}}, "structure": {"cell": {"a": 16.999, "b": 7.831, "c": 11.657, "beta": 121.47}, "sites": [["N", "8f", 0.1478, 0.0543, 0.953], ["N", "8f", 0.2428, 0.1332, 0.8235], ["H", "8f", 0.0677, 0.0751, 0.7437], ["H", "8f", 0.0812, 0.1386, 0.3024], ["H", "8f", 0.0933, 0.1032, 0.9567], ["H", "8f", 0.1748, 0.0864, 0.2014], ["H", "8f", 0.1734, 0.043, 0.5208], ["H", "8f", 0.2018, 0.2091, 0.7427], ["H", "8f", 0.1951, 0.378, 0.1694], ["H", "8f", 0.2485, 0.1231, 0.3769], ["Fe", "4c", 0.25, 0.25, 0], ["Fe", "8f", 0.0016, 0.4863, 0.6242], ["C", "8f", 0.116, 0.016, 0.3182], ["C", "8f", 0.1981, 0.035, 0.3014], ["Se", "8f", 0.0128, 0.2633, 0.498], ["Se", "8f", 0.1288, 0.4825, 0.8473]], "relaxed_in": "r²SCAN+rVV10", "starting_structure": "a measured one from the Crystallography Open Database"}, "ground_state": {"method": "r²SCAN+rVV10", "program": "our DFT code", "energy_above_hull_meV_per_atom": 52, "magnetic_order": "antiferromagnetic"}, "run_times": {"this_property": ["Our DFT code, r²SCAN+rVV10 single point with Bader charges (124 atoms, 36 k-points, spin-polarised): 11 min on 16 vCPUs (AMD EPYC)."]}}